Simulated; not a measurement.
{"material": "amorphous SiO₂/largely crystalline HfO₂ with an oxide layer of 75% Ac and 25% Ga", "family": "dipole layers between amorphous silica and largely crystalline hafnia", "design": {"dopant": "Ac", "codopant": "Ga", "share": 25}, "added_cations_1e14_per_cm2": {"Ac": 5.44, "Ga": 1.81}, "method": "Learned potentials made this structure. NEP89 quenched the two films, and PET-MAD relaxed them, and then, with every mass set to 25 u, melted the middle of the stack at 5000 K, held it at 3200 K for 4.5 ps, cooled it to 1400 K in 9 ps and then to 100 K, and relaxed it. r²SCAN at 500 eV (PAW, Γ point, dipole correction) then relaxed it for up to 12 steps, towards 0.12 eV/Å. Atoms tagged 0 stayed where the potentials put them, and those tagged 2 moved as one body. The undoped stacks' and crystalline oxides' values were calculated beforehand in the DFT code, with the same PAW files. A threshold shift is the vacuum step of a blank, which is the same stack with a layer of HfO₂, less this stack's.", "check_against_measurements": "This method missed its check: for six elements, differences between mean shifts were 0.32 V off, where 0.25 was allowed and predicting no change gives 0.44. That supports a large change's direction, and not its size. The other quantities are unchecked. No measured shift was compared for Ac. No measured shift was compared for Ga.", "limits": "There is no silicon channel, gate metal or fixed charge, and the layer was put at the interface by hand. The potentials have no explicit long-range electrostatics. PET-MAD's energies favour large dipoles more than r²SCAN's do, so it probably exaggerates differences between layers. The slab's free faces can set its gap. The melt's height is fixed by an assumed volume for each oxide, which the added thickness mostly repeats.", "note": "This is one small glass. Its step scatters from glass to glass by 0.6 to 1.2 V, depending on the layer, so only the mean of many is a prediction. A state's shares are as the DFT code divides it among the atoms, and another division would give other shares.", "zero_of_the_shifts": "The blank only adds HfO₂ to HfO₂, which should shift nothing, yet its vacuum step lies 0.26 ± 0.05 V from that of the stack with no layer, for an unknown cause. So the zero of these shifts is unsure by about that much, and those from the blank were mostly more negative than the measured ones.", "threshold_shift_of_all_cells_V": {"mean": -0.491, "standard_error": 0.072, "cells": 126, "mean_from_the_stack_with_no_layer": -0.238}, "r2SCAN": {"vacuum_step_hafnia_less_silica_eV": -0.783, "slab_gap_eV": 4.062, "highest_filled_state_shares": {"O": 0.93, "Si": 0.0, "Hf": 0.02, "Ga": 0.01, "Ac": 0.03}, "lowest_empty_state_shares": {"O": 0.4, "Si": 0.0, "Hf": 0.6, "Ga": 0.0, "Ac": 0.0}, "threshold_shift_V": -0.761, "largest_force_left_eV_per_angstrom": 0.072, "dopants": {"Ac": {"effective_coordination_number": 5.39, "oxygen_bond_angstrom": 2.506, "share_of_its_oxygens_on_Si": 0.38, "share_of_its_oxygens_on_Hf": 0.54}, "Ga": {"effective_coordination_number": 3.95, "oxygen_bond_angstrom": 1.848, "share_of_its_oxygens_on_Si": 0.25, "share_of_its_oxygens_on_Hf": 0.62}}, "Si_O_Si_bridges": 44, "oxygens_on_one_Si": 8, "O_O_bonds": 0}, "structure_from_the_learned_potentials": {"cell_angstrom": [10.5, 10.5, 30.0], "elements": "O Si Si Si O O O Si O O O O O O O Si O O Si Si O O Si O O Si O O Si O Si O Si O Si O O O Si O O O O O Si Si O O O Si O O O O Si O O Si O O O O O Si O Si O Si Si Si O O O O O Hf O Hf O O Hf Hf Hf Hf Hf O O O Hf O O O O Hf O Hf O O O O O O O O O O O O O Hf O Hf Hf O Hf Hf O O O O Hf Hf O O O Hf O O Hf O Hf Hf Hf O O O Hf O O O O Hf O O O O Ga Ac Ac O Ac Ac Ga O Ac O O O O O Ac O O O", "tags": "11101010011010101100010010001110100001111110111101101010100001010011101011112111111121212122222122121222122212212221111121112221112222112212212111111111111111111111", "positions_angstrom": [[0.241, 6.96, 13.781], [5.733, 8.51, 10.273], [2.9, 8.171, 10.853], [6.634, 8.382, 7.663], [6.791, 2.338, 15.088], [3.826, 2.789, 8.978], [5.474, 7.802, 14.083], [9.465, 2.589, 8.43], [0.504, 2.255, 7.966], [8.442, 6.113, 12.702], [1.806, 7.136, 10.228], [0.215, 10.23, 7.924], [5.835, 9.229, 11.714], [9.564, 5.928, 6.243], [4.132, 8.528, 9.835], [0.152, 10.073, 6.288], [0.704, 3.465, 12.121], [6.343, 4.734, 11.773], [8.408, 1.641, 5.994], [4.251, 2.934, 7.438], [5.741, 6.997, 7.664], [9.495, 2.579, 15.184], [5.97, 5.375, 7.585], [7.142, 5.053, 6.522], [6.113, 6.949, 10.519], [5.689, 0.572, 6.256], [8.088, 7.968, 7.119], [10.138, 7.206, 8.553], [1.237, 0.266, 11.592], [3.304, 3.208, 11.702], [5.811, 5.384, 10.389], [8.391, 1.663, 7.628], [3.264, 3.754, 10.156], [6.766, 9.087, 9.105], [2.854, 0.858, 6.301], [1.548, 0.157, 5.629], [4.211, 0.313, 5.586], [1.23, 0.994, 10.151], [0.169, 6.887, 10.063], [8.222, 3.432, 13.086], [4.194, 5.104, 10.315], [8.828, 8.673, 13.448], [1.716, 3.994, 9.794], [4.683, 4.481, 7.138], [9.542, 7.309, 12.78], [4.872, 8.831, 13.008], [6.567, 5.108, 14.294], [9.675, 2.795, 10.055], [3.076, 2.492, 6.376], [8.163, 2.291, 14.277], [10.237, 5.376, 10.47], [6.43, 4.784, 9.021], [9.945, 7.741, 11.245], [9.149, 4.119, 8.034], [7.48, 4.857, 12.993], [2.651, 0.53, 7.912], [3.693, 7.755, 12.252], [9.586, 7.378, 7.02], [9.504, 0.503, 5.595], [8.792, 3.213, 5.595], [6.974, 1.133, 5.405], [2.484, 3.28, 14.216], [6.045, 9.573, 6.75], [2.074, 2.84, 12.743], [5.433, 1.809, 7.292], [8.686, 4.574, 6.54], [10.27, 10.47, 12.158], [9.431, 10.198, 13.513], [0.29, 3.874, 10.599], [1.196, 0.878, 8.545], [10.318, 10.266, 14.896], [10.424, 8.464, 6.123], [8.384, 2.696, 20.918], [8.244, 0.774, 13.627], [1.254, 5.142, 20.348], [8.292, 6.914, 19.017], [10.171, 1.281, 22.78], [3.218, 4.105, 20.459], [4.894, 7.96, 20.881], [3.12, 0.366, 18.921], [4.875, 1.46, 18.918], [10.138, 3.86, 20.522], [10.193, 9.266, 20.473], [6.621, 9.467, 20.526], [6.671, 5.06, 24.168], [3.304, 5.534, 18.88], [4.922, 9.012, 24.533], [4.901, 0.023, 20.681], [4.922, 7.644, 23.062], [4.147, 4.917, 15.799], [3.166, 3.81, 22.582], [6.67, 6.528, 22.774], [10.174, 3.81, 22.586], [10.17, 5.059, 24.171], [3.168, 1.281, 22.777], [8.441, 1.302, 19.043], [4.918, 3.763, 24.533], [1.423, 9.009, 24.534], [5.002, 5.201, 20.683], [10.17, 6.529, 22.778], [1.412, 10.456, 20.757], [1.423, 3.762, 24.545], [1.42, 0.952, 24.595], [8.42, 0.955, 24.594], [4.561, 2.331, 17.102], [8.417, 6.207, 24.592], [6.678, 3.808, 22.585], [4.922, 0.953, 24.587], [4.894, 2.703, 20.648], [4.921, 2.394, 23.062], [6.678, 9.057, 22.579], [1.354, 1.378, 19.208], [1.42, 7.644, 23.06], [1.419, 6.206, 24.592], [8.421, 7.646, 23.06], [1.56, 6.735, 19.19], [8.422, 7.934, 20.87], [1.469, 7.927, 20.921], [1.114, 6.11, 17.312], [3.116, 8.137, 18.893], [10.171, 10.306, 24.166], [3.178, 9.458, 20.52], [6.674, 8.172, 18.972], [8.666, 5.189, 20.122], [3.172, 6.53, 22.778], [6.673, 10.309, 24.164], [10.173, 9.058, 22.578], [8.534, 0.65, 17.077], [6.735, 4.088, 20.373], [10.244, 0.106, 18.918], [1.42, 2.397, 23.069], [8.423, 2.398, 23.067], [3.17, 10.305, 24.164], [8.426, 3.764, 24.544], [6.622, 5.558, 18.776], [1.371, 2.629, 20.949], [3.17, 5.058, 24.169], [6.674, 1.28, 22.775], [10.114, 2.706, 18.885], [4.922, 6.206, 24.595], [8.424, 9.012, 24.536], [4.973, 6.736, 19.209], [3.17, 9.057, 22.577], [8.398, 7.362, 17.044], [1.243, 1.537, 16.937], [10.246, 7.769, 18.989], [10.081, 1.176, 16.213], [6.246, 4.045, 16.57], [4.338, 5.669, 13.695], [2.8, 2.934, 18.907], [6.831, 9.237, 16.527], [2.265, 4.023, 16.774], [3.673, 8.523, 17.083], [4.278, 10.133, 13.666], [0.126, 7.863, 15.983], [6.587, 0.291, 18.816], [8.414, 10.471, 20.607], [2.076, 9.446, 11.352], [4.987, 7.272, 17.181], [6.838, 2.829, 18.795], [3.225, 0.733, 15.405], [2.26, 8.951, 16.066], [1.944, 1.207, 12.722], [4.707, 10.056, 16.862]]}, "structure_after_r2SCAN": {"cell_angstrom": [10.5, 10.5, 30.0], "elements": "O Si Si Si O O O Si O O O O O O O Si O O Si Si O O Si O O Si O O Si O Si O Si O Si O O O Si O O O O O Si Si O O O Si O O O O Si O O Si O O O O O Si O Si O Si Si Si O O O O O Hf O Hf O O Hf Hf Hf Hf Hf O O O Hf O O O O Hf O Hf O O O O O O O O O O O O O Hf O Hf Hf O Hf Hf O O O O Hf Hf O O O Hf O O Hf O Hf Hf Hf O O O Hf O O O O Hf O O O O Ga Ac Ac O Ac Ac Ga O Ac O O O O O Ac O O O", "tags": "11101010011010101100010010001110100001111110111101101010100001010011101011112111111121212122222122121222122212212221111121112221112222112212212111111111111111111111", "positions_angstrom": [[0.057, 6.754, 13.676], [5.732, 8.466, 10.256], [2.922, 8.069, 10.79], [6.634, 8.382, 7.663], [6.384, 2.113, 14.429], [3.826, 2.789, 8.978], [5.466, 7.696, 14.044], [9.465, 2.589, 8.43], [0.504, 2.255, 7.966], [8.285, 6.037, 12.486], [1.787, 7.072, 10.185], [0.215, 10.23, 7.924], [5.776, 9.165, 11.704], [9.564, 5.928, 6.243], [4.149, 8.422, 9.764], [0.152, 10.073, 6.288], [0.67, 3.411, 12.096], [6.161, 4.675, 11.758], [8.408, 1.641, 5.994], [4.251, 2.934, 7.438], [5.741, 6.997, 7.664], [8.96, 2.438, 15.093], [5.97, 5.375, 7.585], [7.142, 5.053, 6.522], [6.145, 6.915, 10.482], [5.689, 0.572, 6.256], [8.088, 7.968, 7.119], [10.138, 7.206, 8.553], [1.262, 0.159, 11.539], [3.273, 3.202, 11.667], [5.746, 5.373, 10.37], [8.391, 1.663, 7.628], [3.228, 3.761, 10.131], [6.766, 9.087, 9.105], [2.854, 0.858, 6.301], [1.548, 0.157, 5.629], [4.211, 0.313, 5.586], [1.209, 0.966, 10.139], [0.155, 6.837, 10.044], [8.15, 3.343, 12.801], [4.126, 5.132, 10.219], [8.707, 8.552, 13.331], [1.675, 3.951, 9.766], [4.683, 4.481, 7.138], [9.409, 7.19, 12.665], [4.805, 8.685, 12.962], [6.605, 4.974, 14.267], [9.641, 2.755, 10.044], [3.076, 2.492, 6.376], [7.88, 2.128, 13.892], [10.212, 5.33, 10.436], [6.43, 4.784, 9.021], [9.891, 7.69, 11.178], [9.149, 4.119, 8.034], [7.396, 4.762, 12.891], [2.651, 0.53, 7.912], [3.687, 7.602, 12.178], [9.586, 7.378, 7.02], [9.504, 0.503, 5.595], [8.792, 3.213, 5.595], [6.974, 1.133, 5.405], [2.395, 3.201, 14.165], [6.045, 9.573, 6.75], [2.042, 2.775, 12.686], [5.433, 1.809, 7.292], [8.686, 4.574, 6.54], [10.334, 10.236, 12.09], [9.333, 10.068, 13.351], [0.257, 3.833, 10.589], [1.196, 0.878, 8.545], [10.104, 10.194, 14.782], [10.424, 8.464, 6.123], [7.957, 2.27, 20.757], [8.198, 0.68, 13.199], [0.818, 4.713, 20.146], [7.877, 6.488, 18.845], [9.736, 0.868, 22.595], [2.83, 3.677, 20.286], [4.47, 7.521, 20.692], [2.642, -0.057, 18.733], [4.452, 0.977, 18.642], [9.713, 3.453, 20.344], [9.768, 8.862, 20.285], [6.197, 9.042, 20.334], [6.236, 4.646, 23.983], [2.886, 5.146, 18.75], [4.488, 8.598, 24.348], [4.461, -0.417, 20.47], [4.488, 7.23, 22.877], [4.161, 4.591, 15.805], [2.732, 3.396, 22.397], [6.236, 6.114, 22.589], [9.74, 3.396, 22.4], [9.736, 4.645, 23.986], [2.734, 0.867, 22.592], [8.019, 0.882, 18.894], [4.483, 3.349, 24.348], [0.989, 8.595, 24.349], [4.598, 4.787, 20.502], [9.735, 6.115, 22.593], [0.96, 10.057, 20.582], [0.988, 3.348, 24.36], [0.985, 0.538, 24.41], [7.986, 0.542, 24.409], [4.217, 1.957, 16.896], [7.982, 5.793, 24.407], [6.243, 3.394, 22.4], [4.487, 0.54, 24.402], [4.491, 2.276, 20.497], [4.487, 1.98, 22.876], [6.244, 8.644, 22.394], [0.924, 1.003, 19.011], [0.986, 7.23, 22.874], [0.985, 5.792, 24.407], [7.987, 7.232, 22.875], [1.132, 6.328, 19.022], [7.988, 7.498, 20.702], [1.042, 7.514, 20.763], [0.794, 5.816, 17.111], [2.654, 7.749, 18.745], [9.736, 9.892, 23.98], [2.723, 9.064, 20.349], [6.264, 7.734, 18.796], [8.245, 4.756, 19.925], [2.738, 6.116, 22.593], [6.238, 9.895, 23.979], [9.738, 8.644, 22.393], [8.101, 0.435, 16.887], [6.294, 3.646, 20.188], [9.823, -0.312, 18.711], [0.985, 1.983, 22.884], [7.988, 1.984, 22.882], [2.735, 9.891, 23.979], [7.991, 3.35, 24.358], [6.205, 5.128, 18.577], [0.944, 2.215, 20.766], [2.735, 4.644, 23.984], [6.24, 0.866, 22.589], [9.662, 2.307, 18.723], [4.488, 5.792, 24.41], [7.99, 8.598, 24.35], [4.582, 6.322, 18.996], [2.735, 8.643, 22.392], [8.017, 6.949, 16.896], [0.822, 1.334, 16.808], [9.828, 7.359, 18.826], [9.646, 1.042, 16.081], [6.183, 3.454, 16.358], [4.305, 5.466, 13.755], [2.46, 2.496, 18.752], [6.37, 8.699, 16.315], [2.133, 3.767, 16.654], [3.241, 8.314, 17.041], [4.112, 9.919, 13.643], [-0.25, 7.628, 15.892], [6.218, -0.142, 18.682], [8.015, 10.031, 20.459], [2.18, 9.408, 11.241], [4.527, 7.022, 17.009], [6.425, 2.378, 18.639], [2.814, 0.445, 15.283], [1.911, 8.685, 15.913], [1.923, 1.141, 12.656], [4.329, 9.813, 16.902]]}, "run_times": ["melt and quench of 2 cells with the learned potential PET-MAD, 64 runs (164 atoms): 3,773 to 7,438 s each on 4 vCPUs (AMD EPYC).", "r²SCAN relaxation, 128 runs (164 atoms): 340 to 8,489 s each on 16 vCPUs (AMD EPYC, Intel Xeon).", "HSE06 single point, 4 runs (164 atoms): 819 to 1,460 s each on 16 vCPUs (AMD EPYC)."]}